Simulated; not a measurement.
{"title": "On bare bixbyite In₂O₃(111), one In atom takes 2 tfac", "sort": "removal by an acid", "process": "A model of a step in thermal atomic layer etching. Materials and reagents are varied systematically, so this pair needn't be a known or workable etch.", "surface": "bare bixbyite In₂O₃(111). The reacting atom is one of the top In atoms, chosen for its low coordination. It starts with 5 O as neighbours.", "notation": "Each energy is that of its equation's right side less the left, so it's negative where energy is released. What isn't in square brackets is a gas. tfac is trifluoroacetylacetonate.", "series": [{"series": "On oxides, a metal atom takes 2 tfac", "what_changes": "the surface", "here": "bare bixbyite In₂O₃(111)"}, {"series": "On the (111) face of a bixbyite oxide, a metal atom takes 2 tfac", "what_changes": "the compound", "here": "In₂O₃"}, {"series": "On bare bixbyite In₂O₃(111), one In atom takes 2 of an anionic ligand", "what_changes": "the ligand", "here": "tfac"}, {"series": "On bare bixbyite In₂O₃(111), one In atom takes one tfac after another", "what_changes": "their number", "here": 2}], "method": {"slab": "The slab was cut from the bulk crystal, with 3 trilayers, of which the lowest is held. Its back is bare and relaxed. For this record DFT relaxed all but the 40 held atoms of the slab's 120 (In₄₈O₇₂), in a periodic cell of 14.32 by 14.32 Å at 120° (1.78 nm²) that is 27.5 Å high.", "dft": "Plane-wave PAW DFT in our DFT code, with a cutoff of 570 eV (around which the plane waves fade out), the Γ point alone, Gaussian smearing of 0.02 eV and a dipole correction. Each gas is one molecule in a box, at the same cutoff. Structures were converged on r²SCAN+rVV10's own forces, to 0.03 eV/Å unless a doubt says otherwise, by our optimiser, in which a learned potential only chooses the next point. Each energy is then a single point with a search for lower electronic states, magnetic ones included. The values in HSE06-D3(BJ), rev-vdW-DF2, RPBE and ωB97M-V are such single points on r²SCAN+rVV10's structures, and not those methods' own minima or saddles. RPBE has no dispersion term, so can put a state that dispersion binds, as it does a large adsorbed molecule, far too high.", "search": "Each changed surface was searched with the potential PET-MAD-S 1.6, learned from r²SCAN without spin, with D3(BJ) added, in 432 to 720 relaxations from random starts, short hot dynamics, ligands placed anew, hops of anions and hops of protons. Only forms in which every ligand is whole and bonded to the reacting atom, and no other metal atom has moved by over 1.6 Å, were counted. Those counts include a deeper search, from new starts and with more moves of anions, for the surface with 1 tfac on its In atom and 1 H on its O atoms and the surface with 2 tfac on its In atom and 2 H on its O atoms. More starts were then made from these states' forms and their relatives' (with other ligands, or more or fewer, on this slab or a like one), and most were first relaxed and ranked with a second learned potential. Such a start led DFT to the given form of [the surface with 1 tfac on its In atom and 1 H on its O atoms]. This record's counts and times leave out that ranking, and the starts that weren't kept. Molecules' shapes and spins were searched with the learned potential OrbMol-v2. DFT relaxed the lowest one or few of each, and its own lowest is given. A lower form may exist."}, "known_errors": ["This sort missed our check against whether acetylacetone etches oxide powders continuously, a little or not at all, which tests only an order. Over 9 cases, the energy of an atom's whole removal from one flat face in r²SCAN+rVV10 put 7 of 20 like pairs (35%) in the measured order, where the mark was 75% and chance gives 50%. So these energies alone don't tell which oxides an acid etches. No other acid was tested. Split afterwards, 4 of 6 pairs of one valence were right, but only 3 of the other 14. The likely reason is that these energies lack the entropy of the gas that is used up, and so favour a metal that takes more ligands.", "A search with twice the effort and another seed led DFT to a form of one of the changed surfaces over 0.1 eV lower in 11 of 46 repeated cases (by up to 1.33 eV). Those repeats were made without any deeper search. On halides, slabs with 1.5 to 2.1 times the atoms changed 12 cases' energies by 0.076 eV on average (2.1% of their mean size), and by at most 0.22. VASP, on the same structures and where it found the same total moments, changed 26 cases' energies by 0.035 eV on average (1.3% of their mean size), and by at most 0.18. A finer k-mesh changed 24 cases' energies by 0.007 eV on average (0.2% of their mean size), and by at most 0.08.", "With two or more ligands on the atom, one search alone can miss a far lower form. ", "Molecules and crystals passed our check of the changes between like cases, against measured or tabulated enthalpies, which include the vibrations that these energies lack. r²SCAN+rVV10's mean errors, with their shares of the enthalpies' mean size, were 0.17 eV (5%) for 19 sublimations of halides, 0.10 eV (9%) for 13 gaseous dimers and adducts, 0.31 eV (33%) for 9 gas reactions that each exchange two to four F for Cl (half of it from InF₃ alone) and 0.33 eV (35%) for 4 reactions that form gaseous acetylacetonates. In the first two groups its values mostly lie above the enthalpies. On r²SCAN+rVV10's structures the four shares were 4, 8, 50 and 52% in HSE06-D3(BJ); 11, 10, 39 and 46% in rev-vdW-DF2; 43, 42, 41 and 53% in RPBE; 4, 5, 35 and 24% in ωB97M-V.", "Energies are electronic ones, extrapolated to no smearing, with no zero-point, thermal or entropy terms and no spin–orbit coupling. They hold for this slab and coverage, and the slab's size wasn't varied for this case.", "These are differences between minima. No barrier was calculated, nor any decomposition of the ligands, and each gas is the one written molecule, though some would condense or form larger ones."], "values": [{"quantity": "energy to take up the last ligand from its acid", "definition": "[the surface with 1 tfac on its In atom and 1 H on its O atoms] + Htfac → [the surface with 2 tfac on its In atom and 2 H on its O atoms]", "eV": {"r²SCAN+rVV10": -1.46, "HSE06-D3(BJ)": -1.29, "rev-vdW-DF2": -0.99, "RPBE": 0.19, "ωB97M-V": -1.49}, "agreement": "The 4 methods with dispersion agree on the sign, and span 0.50 eV, or 34% of r²SCAN+rVV10's value. RPBE, without dispersion, has the opposite sign to r²SCAN+rVV10."}], "notes": ["In the search for the surface with 1 tfac on its In atom and 1 H on its O atoms, the learned potential met a form 0.62 eV below the given one, in which a ligand was no longer bonded to the reacting atom, and which DFT didn't calculate. That form was passed over, so the state may be metastable.", "In the search for the surface with 2 tfac on its In atom and 2 H on its O atoms, the learned potential met a form 0.90 eV below its own lowest, in which a ligand was no longer bonded to the reacting atom, and which DFT didn't calculate (DFT met a form 0.27 eV lower in which a ligand was no longer bonded to the reacting atom). That form was passed over, so the state may be metastable."], "states": {"about": "All of these are r²SCAN+rVV10's, unless a key names another method. An atom's number is its place in the cell, and a bonded neighbour is any atom within about 1.3 times the sum of the covalent radii. A slab's gap and edges are those of the whole thin slab at its k-points, surface states and underside included, so they aren't the material's own. The dipole is the whole cell's, and is positive where its positive end is on top. Numbers differ from state to state. Positions are those of the reacting atom, its ligands and their bonded neighbours, or of the atoms around a vacancy, with the vacuum along +z.", "each": [{"state": "the starting surface", "formula": "In₄₈O₇₂", "bonded_neighbours_Å": {"In107": "O116 2.10, O78 2.13, O109 2.13, O110 2.15, O89 2.30"}, "bonds_that_tie_it_to_the_surface_Å": {"In107": [2.1, 2.13, 2.13, 2.15, 2.3]}, "bader_charges_e": {"In107": 1.91}, "gap_eV": {"r²SCAN+rVV10": 1.42, "HSE06-D3(BJ)": 2.39}, "band_edges_from_the_vacuum_eV": {"r²SCAN+rVV10": {"highest_filled": -6.51, "lowest_empty": -5.09}, "HSE06-D3(BJ)": {"highest_filled": -7.19, "lowest_empty": -4.8}}, "dipole_e_Å": 0.0, "positions_Å": "O78 5.51 3.12 10.99; O89 3.23 4.23 12.35; In107 5.17 3.21 13.09; O109 6.97 2.15 13.48; O110 5.53 5.29 13.48; O116 3.66 1.83 13.58"}, {"state": "the surface with 1 tfac on its In atom and 1 H on its O atoms", "formula": "In₄₈C₅H₅O₇₄F₃", "other_starts_relaxed_by_dft_lie_higher_by_eV": [0.1, 0.1, 0.11, 0.32], "bonded_neighbours_Å": {"In107": "O116 2.10, O109 2.14, O110 2.16, O78 2.18, O89 2.33, O122 2.33", "H121": "O119 0.96"}, "bonds_that_tie_it_to_the_surface_Å": {"In107": [2.1, 2.14, 2.16, 2.18, 2.33]}, "ligands'_bonds_to_metal_atoms_Å": ["tfac: O122–In107 2.33, O131–In105 2.26"], "rise_from_its_starting_place_Å": 0.08, "bader_charges_e": {"In107": 1.98, "O122": -1.22, "O131": -1.25, "sum over the ligands": -0.77}, "gap_eV": {"r²SCAN+rVV10": 1.48, "HSE06-D3(BJ)": 2.47}, "dipole_e_Å": 0.18}, {"state": "the surface with 2 tfac on its In atom and 2 H on its O atoms", "formula": "In₄₈C₁₀H₁₀O₇₆F₆", "other_starts_relaxed_by_dft_lie_higher_by_eV": [0.02], "bonded_neighbours_Å": {"In107": "O116 2.08, O110 2.11, O109 2.25, O145 2.27, O89 2.28, O130 2.42", "H135": "O109 1.00", "H150": "O119 0.96"}, "bonds_that_tie_it_to_the_surface_Å": {"In107": [2.08, 2.11, 2.25, 2.28]}, "ligands'_bonds_to_metal_atoms_Å": ["tfac: O121–In94 2.23, O130–In107 2.42", "tfac: O136–In99 2.21, O145–In107 2.27"], "rise_from_its_starting_place_Å": 0.44, "bader_charges_e": {"In107": 2.01, "O121": -1.23, "O130": -1.25, "O136": -1.22, "O145": -1.23, "sum over the ligands": -1.55}, "gap_eV": {"r²SCAN+rVV10": 1.5, "HSE06-D3(BJ)": 2.49}, "band_edges_from_the_vacuum_eV": {"r²SCAN+rVV10": {"highest_filled": -5.94, "lowest_empty": -4.44}, "HSE06-D3(BJ)": {"highest_filled": -6.65, "lowest_empty": -4.16}}, "dipole_e_Å": 0.56, "positions_Å": "O89 3.26 4.23 12.30; In94 -0.29 6.02 12.72; In99 7.09 -0.02 12.93; In103 11.07 0.18 12.99; In107 4.96 3.36 13.53; O109 6.85 2.26 13.00; O110 5.52 5.39 13.49; O116 3.58 1.81 13.65; O119 0.04 1.99 14.06; O121 0.79 5.23 14.51; C122 0.87 5.58 15.72; C123 -0.29 6.46 16.22; F124 -0.59 7.39 15.27; F125 -1.40 5.73 16.42; F126 -0.02 7.12 17.35; C127 1.85 5.22 16.62; C128 3.01 4.50 16.23; C129 3.92 3.99 17.31; O130 3.30 4.29 15.02; H131 1.73 5.50 17.65; H132 4.86 4.56 17.28; H133 3.48 4.10 18.30; H134 4.18 2.95 17.11; H135 6.58 2.49 12.06; O136 7.48 0.34 15.08; C137 8.37 1.06 15.59; C138 9.56 0.24 16.13; F139 10.64 0.94 16.47; F140 9.18 -0.48 17.18; F141 9.95 -0.66 15.17; C142 8.41 2.44 15.79; C143 7.26 3.32 15.79; C144 7.49 4.71 16.30; O145 6.12 2.96 15.45; H146 9.32 2.84 16.22; H147 7.41 4.70 17.40; H148 6.71 5.38 15.92; H149 8.48 5.08 16.04; H150 -0.06 2.00 15.02"}, {"state": "Htfac", "formula": "C₅H₅O₂F₃", "bonded_neighbours_Å": {"H1": "O11 1.02"}, "bader_charges_e": {"H1": 0.65, "O11": -1.19}}]}, "run_times": ["r²SCAN+rVV10 relaxation in our DFT code, with the learned potential PET-MAD choosing the steps, 10 runs (120 to 150 atoms): 43 to 641 s each on 16 vCPUs (AMD EPYC, AMD EPYC 9755, Intel Xeon).", "r²SCAN+rVV10 single point in our DFT code, with a search for lower electronic states, 10 runs (120 to 150 atoms): 70 to 379 s each on 16 vCPUs (AMD EPYC, AMD EPYC 9755, Intel Xeon).", "search for low forms with the learned potential PET-MAD and D3(BJ), 5 runs (122 to 150 atoms): 1,278 to 5,163 s each on 16 vCPUs (AMD EPYC, Intel Xeon).", "search for low forms with the learned potential PET-MAD and D3(BJ), 2 runs (120 to 122 atoms): 1,525 to 2,192 s each on 32 vCPUs (AMD EPYC).", "rev-vdW-DF2 single point in our DFT code, with a search for lower electronic states, 3 runs (120 to 150 atoms): 56 to 208 s each on 16 vCPUs (AMD EPYC, AMD EPYC 9755, Intel Xeon).", "RPBE single point in our DFT code, with a search for lower electronic states, 3 runs (120 to 150 atoms): 35 to 136 s each on 16 vCPUs (AMD EPYC, AMD EPYC 9755, Intel Xeon).", "HSE06-D3(BJ) single point in our DFT code, with a search for lower electronic states, 2 runs (120 to 135 atoms): 15 to 21 s each on one H100.", "ωB97M-V single point in our DFT code, with a search for lower electronic states (120 atoms): 31 s on one H200.", "ωB97M-V single point in our DFT code, with a search for lower electronic states (135 atoms): 41 s on one H100.", "HSE06-D3(BJ) single point in our DFT code, with a search for lower electronic states (150 atoms): 1,656 s on 16 vCPUs (Intel Xeon).", "ωB97M-V single point in our DFT code, with a search for lower electronic states (150 atoms): 3,132 s on 16 vCPUs (Intel Xeon).", "search for a molecule's low forms with the learned potential OrbMol-v2 (15 atoms): 101 s on 8 vCPUs (AMD EPYC).", "r²SCAN+rVV10 relaxation of a molecule in our DFT code, with the learned potential OrbMol-v2 choosing the steps (15 atoms): 47 s on 16 vCPUs (AMD EPYC).", "r²SCAN+rVV10 single point of a molecule in our DFT code, with a search for lower electronic states (15 atoms): 43 s on 16 vCPUs (AMD EPYC).", "rev-vdW-DF2 single point of a molecule in our DFT code, with a search for lower electronic states (15 atoms): 20 s on 16 vCPUs (AMD EPYC).", "RPBE single point of a molecule in our DFT code, with a search for lower electronic states (15 atoms): 10 s on 16 vCPUs (AMD EPYC).", "HSE06-D3(BJ) single point of a molecule in our DFT code, with a search for lower electronic states (15 atoms): 19 s on one H200.", "ωB97M-V single point of a molecule in our DFT code, with a search for lower electronic states (15 atoms): 22 s on one H200."]}